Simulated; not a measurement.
{"formula": "La2ScZnO", "space_group": "P4/mmm", "property": "Bader charges", "method": {"name": "r²SCAN, with Bader's analysis of the density", "program": "our DFT code", "known_error": "In our tests on over 100 crystals, our DFT code's and VASP's mean charges of an element differed by 0.01 e in the median, and by about 0.3 e at most, in perchlorates, where our DFT code's match a calculation with all the electrons."}, "notes": ["A Bader charge is not an oxidation state: in a salt it's usually smaller, and in an alloy it also counts how the atoms share the space.", "Our own script averages the atoms' charges, and gives any maximum of the density on a bond between two like atoms of a non-metal or metalloid to those atoms.", "Electrons between the atoms, as in an electride, count as an atom's unless the density has a maximum there."], "caution": "The crystal's structure or ground state is in some doubt; see the notes after the results.", "structure": {"cell": {"a": 5.239, "c": 4.159}, "sites": [["La", "2e", 0, 0.5, 0.5], ["Sc", "1a", 0, 0, 0], ["Zn", "1c", 0.5, 0.5, 0], ["O", "1b", 0, 0, 0.5]], "relaxed_in": "r²SCAN", "starting_structure": "a calculated one from the Alexandria database"}, "values": {"mean_charges_e": {"La": 1.01, "Sc": 0.87, "Zn": -1.38, "O": -1.51}, "mean_basin_volumes_Å3": {"La": 26.3, "Sc": 18.2, "Zn": 30.9, "O": 12.5}}, "ground_state": {"method": "r²SCAN", "program": "our DFT code", "energy_above_hull_meV_per_atom": 84, "magnetic_order": "ferromagnetic"}, "notes_on_the_results": {"notes": ["The remaining notes are on the crystal's structure and ground state.", "DFT often gives a metal weak moments that the real one lacks, so this one's may not be real."]}, "run_times": {"this_property": ["Our DFT code, r²SCAN single point with Bader charges (5 atoms, 768 k-points, spin-polarised): 62 s on 4 vCPUs (AMD EPYC)."]}}